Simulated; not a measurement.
{"formula": "(C4N2S6F4)(AsF6)2", "space_group": "P-1", "property": "spin–orbit splittings at the band edges", "method": {"name": "r²SCAN with spin–orbit coupling", "program": "dft", "known_error": "In our tests on 11 semiconductors with no atom heavier than tellurium, r²SCAN's split-off energies were typically 5% under the measured ones (in Carrier and Wei, arXiv:cond-mat/0403409), while its gaps are usually too narrow, and its spin splittings have had only one test against measurement (Sakano et al., arXiv:1205.3005)."}, "notes": ["The bands, and so the gap, were made self-consistent with spin–orbit coupling, with no atom moved.", "The crystal has an inversion, which with time reversal keeps every level twofold, so no band's spins are split.", "Coordinates of k are in the reciprocal axes of the conventional cell."], "caution": "The crystal's structure or ground state is in some doubt; see the notes after the results.", "structure": {"cell": {"a": 6.52, "b": 7.329, "c": 9.435, "alpha": 102.79, "beta": 97.33, "gamma": 106.64}, "sites": [["C", "2i", 0.0129, 0.311, 0.3229], ["C", "2i", 0.0536, 0.6147, 0.5317], ["As", "2i", 0.4517, 0.2077, 0.7716], ["N", "2i", 0.0733, 0.6625, 0.7974], ["S", "2i", -0.0001, 0.2682, 0.0492], ["S", "2i", 0.2132, 0.1981, 0.3336], ["S", "2i", 0.2527, 0.1634, 0.1197], ["F", "2i", -0.0141, 0.7002, 0.4313], ["F", "2i", 0.2097, 0.2222, 0.8298], ["F", "2i", 0.2713, 0.6556, 0.5523], ["F", "2i", 0.2963, 0.0518, 0.6026], ["F", "2i", 0.3094, 0.8142, 0.281], ["F", "2i", 0.4248, 1.0022, 0.8424], ["F", "2i", 0.3965, 0.6402, 0.0558], ["F", "2i", 0.4737, 0.4109, 0.7031]], "relaxed_in": "r²SCAN+rVV10", "starting_structure": "a measured one from the Crystallography Open Database"}, "values": {"r²SCAN_gap_without_the_coupling_eV": 0.93, "r²SCAN_gap_with_the_coupling_eV": 0.93, "valence_top_at": "zone-boundary point k = (0.5, 0, −0.5)", "conduction_bottom_at": "zone-boundary point k = (0.5, 0, −0.5)", "valence_spin_splitting_meV": 0, "valence_spin_splitting_coefficient_α_eV_Å": 0, "conduction_spin_splitting_meV": 0, "conduction_spin_splitting_coefficient_α_eV_Å": 0}, "ground_state": {"method": "r²SCAN+rVV10", "program": "dft", "energy_above_hull_meV_per_atom": 122, "magnetic_order": "none"}, "notes_on_the_results": {"notes": ["Without the coupling, neither edge is a threefold level that lies clear of the other bands, so no split-off energy is given.", "The remaining notes are on the crystal's structure and ground state.", "Its volume ends 6% smaller than in the measured structure from which it began. The calculation leaves out thermal and zero-point expansion.", "In our tests on crystals of molecules, so narrow a gap in r²SCAN+rVV10 was typically 25 to 40% narrower than HSE06's, which may itself be too narrow."]}, "run_times": {"this_property": ["r²SCAN single point, 2 runs (30 atoms): 23 s (36 k-points) and 28 s (120 k-points) on 16 vCPUs (Intel Xeon).", "r²SCAN single point with band energies, 2 runs (30 atoms, 60 k-points): 28 s (bands at 59 k-points) and 33 s (bands at 189 k-points) on 16 vCPUs (Intel Xeon).", "r²SCAN+SOC single point with band energies (30 atoms, 48 k-points, with a search for the band edges over many further k-points): 51 s on 16 vCPUs (Intel Xeon).", "Together these used 43 vCPU-minutes."]}}